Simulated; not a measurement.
{"formula": "TiAl2Si", "space_group": "I4/mmm", "property": "optical response and colour of a metal", "method": {"name": "r²SCAN", "program": "dft", "known_error": "In our tests on 21 metals, its reflectance near 633 nm missed the measured one by 4 percentage points in the median, but by 19 to 28 in copper, TiN and AuAl₂, and in an earlier test by 38 in VN."}, "notes": ["The spectrum is that of independent particles, without local fields or spin–orbit coupling. The free electrons' damping isn't calculated, but taken as 0.1 eV. The transitions between bands are smeared by 0.1 eV, and their lifetimes, which would smooth peaks and dips, are left out.", "A reflectance is a flat surface's at normal incidence, and the colour is that of its mirror reflection in daylight. They and ε are means over polarisations. The film is free-standing and has that mean ε, and the sunlight is AM1.5G. The sphere is far smaller than the wavelength, and a value for a range is a mean over photon energy. The dip is the lowest clear local minimum from 390 to 750 nm, and its place is only rough.", "The lowest plasmon is taken as the first energy at which ε₁ rises through zero with an ε₂ under 2, or under 5 if that zero is sharp. The strongest peak of energy loss can lie far higher. Over 8 eV ε₁ often grazes zero, so the plasmon can be many eV wide, and another zero could have counted. Its energy hasn't been tested against measurement."], "structure": {"cell": {"a": 3.723, "c": 8.553}, "sites": [["Ti", "2a", 0, 0, 0], ["Al", "4d", 0, 0.5, 0.25], ["Si", "2b", 0, 0, 0.5]], "relaxed_in": "r²SCAN", "starting_structure": "a calculated one from the Alexandria database"}, "values": {"unscreened_plasma_energy_of_free_electrons_eV": 3.79, "least_unscreened_plasma_energy_over_polarisations_eV": 3.69, "polarisation_of_plasmon_and_onset": "none, as they are those of the mean ε", "lowest_plasmon_eV": 17.81, "interband_onset_eV": null, "reflectance_percent": {"450 nm": 57, "550 nm": 56, "633 nm": 57, "650 nm": 56}, "permittivity_at_633_nm": {"ε1": 14, "ε2": 33}, "dip_in_reflectance": {"wavelength_nm": 700, "reflectance_percent": 55}, "interband_ε2": {"0.5 eV": 12, "0.75 eV": 21, "1 eV": 37, "1.25 eV": 43, "1.5 eV": 29, "2 eV": 34, "3 eV": 26, "5 eV": 18}, "colour_CIELAB": {"L*": 80, "a*": 2, "b*": 0, "C*": 2}, "sunlight_absorbed_by_an_opaque_piece_percent": 43, "daylight_through_a_10_nm_film_percent": 14, "width_of_hyperbolic_range_eV": 0.0, "absorption_of_a_small_sphere_in_water_um2_per_um3": {"400 to 700 nm": 8.7, "700 to 1350 nm": 3.4}, "mean_interband_ε2_from_800_to_2500_nm": 30}, "ground_state": {"method": "r²SCAN", "program": "dft", "energy_above_hull_meV_per_atom": 28, "magnetic_order": "none"}, "notes_on_the_results": {"notes": ["The free electrons' plasma energy is 3.79 eV (3.7 across c and 4.0 along c). The mean ε₁ first rises through zero at 0.55 eV, but with an ε₂ of 22 that is too damped to count as a plasmon. The lowest zero that is sharp, or has little loss, is the plasmon at 17.81 eV.", "Up to 8 eV, the mean ε₂ of the transitions between bands has local peaks of 49 at 1.2 eV and 33 at 2.0 eV. It is already over 1 at 0.3 eV, the lowest energy that is looked at, so no onset is given. A clear window, in which it stays under 1 just above the plasmon, is looked for only where the plasmon lies under 5 eV.", "At 633 nm, depending on the polarisation, it reflects 60% across c and 52% along c, a contrast of 8 points.", "The absorption of a small sphere of it in water has no strong, clear peak between 0.5 and 5 eV, but rises to 29 μm² per μm³ by 5 eV. The sphere's plasmon needs ε₁ near −3.5 and a small ε₂.", "From 3.66 eV to 4.44 eV, ε₁ is negative for one polarisation and positive for another, and that is the widest of several such stretches. But to count as hyperbolic it has to be larger in size than ε₂ in both, and no such range is 0.05 eV wide. Within that stretch it comes nearest at 4.28 eV, where ε is −3.4 + 16i across c and 5.3 + 25i along c."]}, "run_times": {"this_property": ["r²SCAN single point with independent-particle optics (4 atoms, 972 k-points, 486-point k-mesh for the optics, 36 bands, k·p interpolation between the k-points): 23 s on 4 vCPUs (AMD EPYC)."]}}